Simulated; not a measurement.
{"formula": "Ba2Ag3AuIn4", "space_group": "P-4m2", "property": "orbital make-up of the electronic states", "method": {"name": "r²SCAN, with Löwdin's projections of the states", "program": "our DFT code", "known_error": "In our tests on 61 crystals, our DFT code and VASP agreed within 0.05 eV on a centre and 1 point on a share nine times in ten, but another choice of orbitals often changes a share by 10 to 60% of itself, and typically moves a centre by 0.1 eV, or by 0.3 for an early metal's d and 0.7 for a metal's p."}, "notes": ["Our DFT code projects the states on free atoms' orbitals, made orthogonal by Löwdin's method, and our own script averages over energy, so counts and shares are approximate.", "A shell's centre is the mean energy of the middle 80% of its filled states, over all its element's atoms, and its marks are the means around their 10% and 90% points. Its count includes its share of the bonds, so a formally empty shell has one too.", "Energies are from the Fermi level, and states are counted down to −12 eV, or −17 for Ba 5p, In 5s and In 5p. A shell may have gaps between its marks, so its centre is a mean and needn't be a level. Weight in a distant band can pull a mark far out, and the centre too.", "Densities of states are of both spins, and are converged to about 5%, except beside narrow peaks and in dips. Those at the Fermi level are averaged over about 0.1 eV, so beside a steep edge they take in its tail.", "The rest of the states lies in shells that aren't named, such as most elements' outer s, or in no orbital, as between the atoms. Most metals' empty p shells aren't projected on, so their neighbours' counts and shares take in part of that weight.", "The empty d shell of Ba is projected on for the shares, and not for the counts.", "The d shell of Ba is wide enough to take in part of the neighbours' states, so its weight at the Fermi level can be too high.", "These states are calculated without spin–orbit coupling, which would split Au 5d, Ba 5p and In 5p."], "structure": {"cell": {"a": 4.832, "c": 11.51}, "sites": [["Ba", "2g", 0, 0.5, 0.2447], ["Ag", "1a", 0, 0, 0], ["Ag", "2g", 0, 0.5, 0.6344], ["Au", "1b", 0.5, 0.5, 0], ["In", "1c", 0.5, 0.5, 0.5], ["In", "1d", 0, 0, 0.5], ["In", "2g", 0, 0.5, 0.8802]], "relaxed_in": "r²SCAN", "starting_structure": "a calculated one from the Alexandria database"}, "values": {"filled_shells": {"Ba 5p": {"electrons_per_atom": 6.0, "centre_eV": -13.8, "lower_mark_eV": -13.9, "upper_mark_eV": -13.6}, "Ag 4d": {"electrons_per_atom": 9.8, "centre_eV": -5.0, "lower_mark_eV": -5.6, "upper_mark_eV": -4.3}, "Au 5d": {"electrons_per_atom": 9.7, "centre_eV": -4.59, "lower_mark_eV": -5.5, "upper_mark_eV": -3.7}, "In 5s": {"electrons_per_atom": 1.5, "centre_eV": -5.34, "lower_mark_eV": -7.5, "upper_mark_eV": -1.6}, "In 5p": {"electrons_per_atom": 2.5, "centre_eV": -2.2, "lower_mark_eV": -6.0, "upper_mark_eV": -0.2}}, "states_at_the_fermi_level_per_eV_per_atom": 0.56, "mean_states_per_eV_per_atom_in_ranges_from_the_fermi_level": {"−1.5 to 0 eV": 0.47, "−0.3 to 0 eV": 0.65, "0 to 0.3 eV": 0.53, "0 to 1.5 eV": 0.44}, "shares_at_the_fermi_level_percent": {"In 5p": 57, "Ba 5d": 26, "In 5s": 4, "Ag 4d": 3, "Au 5d": 2, "the rest": 9}, "states_at_the_fermi_level_per_eV_per_atom_of_its_element": {"Ba 5d": 0.73, "Ag 4d": 0.061, "Au 5d": 0.099, "In 5s": 0.052, "In 5p": 0.8}}, "ground_state": {"method": "r²SCAN", "program": "our DFT code", "energy_above_hull_meV_per_atom": 39, "magnetic_order": "none"}, "notes_on_the_results": {"notes": ["Within 1.5 eV of the Fermi level the density of states, per eV and atom and averaged over about 0.1 eV, is highest (0.67) at −0.20 eV. It stays above half of that from −1.38 to +1.48 eV. Within 1.5 eV of the Fermi level it is lowest (0.27) at the lower end of that range."]}, "run_times": {"this_property": ["Our DFT code, r²SCAN single point with density of states, 2 runs (10 atoms, 192 k-points, 1,176-point k-mesh for the density of states): 40 to 44 s each on 16 vCPUs (AMD EPYC).", "Of these, the runs added for the analysis of the shells (methods run: r²SCAN) used 11 vCPU-minutes.", "Of these, the runs added for the analysis of the Fermi level (methods run: r²SCAN) used 12 vCPU-minutes.", "A calculation may also rest on runs that weren't added for it."]}}